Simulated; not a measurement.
{"formula": "ScNi2RhB", "space_group": "P4/mmm", "property": "orbital make-up of the electronic states", "method": {"name": "r²SCAN, with Löwdin's projections of the states", "program": "our DFT code", "known_error": "In our tests on 61 crystals, our DFT code and VASP agreed within 0.05 eV on a centre and 1 point on a share nine times in ten, but another choice of orbitals often changes a share by 10 to 60% of itself, and typically moves a centre by 0.1 eV, or by 0.3 for an early metal's d and 0.7 for a metal's p."}, "notes": ["Our DFT code projects the states on free atoms' orbitals, made orthogonal by Löwdin's method, and our own script averages over energy, so counts and shares are approximate.", "A shell's centre is the mean energy of the middle 80% of its filled states, over all its element's atoms, and its marks are the means around their 10% and 90% points. Its count includes its share of the bonds, so a formally empty shell has one too.", "Energies are from the Fermi level, and states are counted down to −12 eV, or −17 for Sc 3d and B 2p. A shell may have gaps between its marks, so its centre is a mean and needn't be a level. Weight in a distant band can pull a mark far out, and the centre too.", "Densities of states are of both spins, and are converged to about 5%, except beside narrow peaks and in dips. Those at the Fermi level are averaged over about 0.1 eV, so beside a steep edge they take in its tail.", "The rest of the states lies in shells that aren't named, such as most elements' outer s, or in no orbital, as between the atoms. Most metals' empty p shells aren't projected on, so their neighbours' counts and shares take in part of that weight.", "The d shell of Sc is wide enough to take in part of the neighbours' states, so its weight in the filled states and at the Fermi level can be too high."], "caution": "The crystal's structure or ground state is in some doubt; see the notes after the results.", "values": {"filled_shells": {"Sc 3d": {"electrons_per_atom": 1.7, "centre_eV": -3.11, "lower_mark_eV": -5.4, "upper_mark_eV": -1.5}, "Ni 3d": {"electrons_per_atom": 8.8, "centre_eV": -2.46, "lower_mark_eV": -4.3, "upper_mark_eV": -1.3}, "Rh 4d": {"electrons_per_atom": 8.3, "centre_eV": -3.62, "lower_mark_eV": -5.9, "upper_mark_eV": -1.6}, "B 2p": {"electrons_per_atom": 2.8, "centre_eV": -4.95, "lower_mark_eV": -6.7, "upper_mark_eV": -1.8}}, "states_at_the_fermi_level_per_eV_per_atom": 0.65, "mean_states_per_eV_per_atom_in_ranges_from_the_fermi_level": {"−1.5 to 0 eV": 0.49, "−0.3 to 0 eV": 0.55, "0 to 0.3 eV": 0.72, "0 to 1.5 eV": 0.66}, "shares_at_the_fermi_level_percent": {"Ni 3d": 41, "B 2p": 15, "Rh 4d": 15, "Sc 3d": 10, "the rest": 18}, "states_at_the_fermi_level_per_eV_per_atom_of_its_element": {"Sc 3d": 0.33, "Ni 3d": 0.67, "Rh 4d": 0.49, "B 2p": 0.5}}, "structure": {"cell": {"a": 3.9, "c": 4.068}, "sites": [["Sc", "1a", 0, 0, 0], ["Ni", "2e", 0, 0.5, 0.5], ["Rh", "1c", 0.5, 0.5, 0], ["B", "1d", 0.5, 0.5, 0.5]], "relaxed_in": "r²SCAN", "starting_structure": "a calculated one from the Alexandria database"}, "ground_state": {"method": "r²SCAN", "program": "our DFT code", "energy_above_hull_meV_per_atom": 97, "magnetic_order": "antiferromagnetic", "kind_of_order_is_decided_in_this_method": false}, "notes_on_the_results": {"notes": ["Within 1.5 eV of the Fermi level the density of states, per eV and atom and averaged over about 0.1 eV, is highest (1.16) at −1.15 eV. Within 1.5 eV of the Fermi level it is lowest (0.041) at −0.60 eV.", "The remaining notes are on the crystal's structure and ground state.", "The magnetic order is undecided, since the lowest states are too close to rank with confidence. DFT often gives a metal weak moments that the real one lacks, so this one's may not be real."]}, "run_times": {"this_property": ["Our DFT code, r²SCAN single point with density of states (5 atoms, 9×9×9 k-mesh, 4,624-point k-mesh for the density of states, spin-polarised): 24 s on 16 vCPUs (AMD EPYC)."]}}